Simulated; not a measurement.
{"formula": "VCr2Si6", "space_group": "C222", "property": "relaxed structure and formation energy", "method": {"name": "r²SCAN", "program": "dft", "known_error": "On magnetic metals in our tests, it missed measured formation enthalpies by 0.08 eV per atom and volumes by 2% on average. Its competing phases and elements may have used any of our builds. Put on one zero, their energies agreed within 0.13 meV per atom in nine of ten, but about one magnetic run in fifty ended in another state."}, "notes": ["A learned potential took the relaxation's first steps, and DFT finished it. No distortion of lower symmetry was looked for, except any that an order of spins or orbitals brings, so the crystal may be unstable against one.", "The hull is built from a list of measured and predicted phases of these elements, in the same method. Most of those were relaxed by a learned potential and then loosely by DFT, which in a few left the potential's cell as it was.", "In our tests the cohesive energies of 22 transition metals missed by 0.4 eV per atom on average, and a compound carries its elements' errors in proportion.", "The states at the Fermi level are averaged over about 0.1 eV.", "A label such as Si1 counts that element's sites, in the structure's order.", "The formation energy is relative to bcc V, antiferromagnetic bcc Cr and diamond Si.", "Our list of phases has no other structure of this formula, so none was compared.", "The relaxed crystal is itself among the listed phases, one from the Materials Project.", "r²SCAN puts the magnetic metals Cr, Fe and Co too low in energy beside many of their compounds, so one that has been made can seem unstable, most of all where that element is among its competing phases. In our tests, the formation energies of CoSb, Co₂P, Zr₂Co, HfCo₂, FeGe, FeSi and Cr₃Si lay about 0.1 to 0.2 eV per atom above measured ones, but those of Pt's alloys with Cr or Fe (CrPt₃, FePt, FePt₃ and Fe₃Pt) lay about as far below."], "caution": "Some of these results are doubtful; see the notes after them.", "structure": {"cell": {"a": 4.445, "b": 7.657, "c": 6.301}, "sites": [["V", "2a", 0, 0, 0], ["Cr", "4k", 0.25, 0.25, 0.6635], ["Si", "4g", 0, 0.3349, 0], ["Si", "8l", 0.2461, 0.4175, 0.334]], "relaxed_in": "r²SCAN", "before_relaxation": {"source": "a calculated one from the Materials Project", "space_group": "C222", "cell": {"a": 4.483, "b": 7.731, "c": 6.344}, "sites": [["V", "2a", 0, 0, 0], ["Cr", "4k", 0.25, 0.25, 0.6644], ["Si", "4g", 0, 0.3352, 0], ["Si", "8l", 0.2464, 0.4172, 0.3341]]}}, "values": {"formation_energy_eV_per_atom": -0.308, "energy_above_hull_meV_per_atom": 25, "cohesive_energy_eV_per_atom": 4.71, "band_gap_eV": 0.0, "states_at_fermi_level_per_eV_per_atom": 0.25, "unenhanced_sommerfeld_coefficient_mJ_per_K2_per_mol_of_atoms": 0.58, "density_g_per_cm3": 5.01, "volume_Å3_per_atom": 11.91, "magnetic_order": "ferromagnetic", "kind_of_order_is_decided_in_this_method": false, "net_moment_μB_per_formula_unit": 0.97, "dimensions_of_bonding": 3, "is_polar": false, "nearest_neighbours_Å": {"Cr–Si": 2.44, "Si–Si": 2.44, "V–Si": 2.47}, "neighbours": {"V": "10 Si (4 at 2.47 and 6 at 2.56 Å) and 4 Cr at 3.06 Å", "Cr": "10 Si at 2.44 to 2.58 Å, 2 Cr at 3.03 Å and 2 V at 3.06 Å", "Si1": "5 Si (2 at 2.45, 1 at 2.53 and 2 at 2.57 Å), 2 Cr at 2.48 Å and 3 V at 2.56 Å", "Si2": "4 Cr (1 at 2.44, 2 at 2.55 and 1 at 2.58 Å), 5 Si at 2.44 to 2.59 Å and 1 V at 2.47 Å"}, "lowest_mixture_of_other_formulas": [{"formula": "CrSi2", "space_group": "I4/mmm", "share_of_atoms": 0.667, "formation_energy_eV_per_atom": -0.267, "structure_is_from": "the Materials Project"}, {"formula": "VSi2", "space_group": "P6_222", "share_of_atoms": 0.333, "formation_energy_eV_per_atom": -0.464, "structure_is_from": "the Materials Project"}], "energy_above_that_mixture_meV_per_atom": 25}, "notes_on_the_results": {"notes": ["The CrSi₂ in the mixture lies 21 meV per atom below a measured form, which is in space group P6_422 (COD 1532201).", "The magnetic order is undecided, since the lowest states are too close to rank with confidence. DFT often gives a metal weak moments that the real one lacks, so this one's may not be real.", "It has no gap, as the valence and conduction bands overlap, by at least 0.58 eV."]}, "run_times": {"relaxation_and_ground_state": ["r²SCAN single point, 13 runs (9 atoms): from 8 s (96 k-points, spin-polarised) to 47 s (1,008 k-points, spin-polarised) on 4 vCPUs, summing to 5.3 min.", "r²SCAN single point, 15 runs (spin-polarised): from 10 s (9 atoms, 420 k-points, light settings) to 35 s (18 atoms, 480 k-points) on 16 vCPUs (AMD EPYC), summing to 4.2 min.", "r²SCAN relaxation, 5 runs (spin-polarised): from 8 s (9 atoms, 360 k-points, 5 steps) to 38 s (18 atoms, 192 k-points, 8 steps) on 16 vCPUs, summing to 2.2 min.", "r²SCAN relaxation (18 atoms, 480 k-points, spin-polarised, 4 steps): 5 s on one H100 GPU.", "r²SCAN single point with band energies, 5 runs (9 atoms, 1,008 k-points, spin-polarised): from 16 s (bands at 34 k-points) to 36 s (bands at 1,080 k-points) on 16 vCPUs, summing to 1.9 min.", "Together these used 2.5 vCPU-hours and 5 s of an H100."]}}